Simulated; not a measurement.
{"formula": "Ag2SnSe3", "space_group": "Imm2", "property": "point defect", "of": {"defect": "Sn on Ag's site"}, "method": {"name": "HSE06 supercell at one k-point, with the atoms held where r²SCAN+rVV10 left them after a search in PBEsol, and corrected for its size", "program": "VASP 6.6.1, with our DFT code for the band gap and the permittivities, and pydefect 0.10.1 for the correction", "known_error": "This sort of defect wasn't checked systematically, but donors' levels deeper than 0.1 eV were 0.3 eV from measured ones on average, and anion vacancies' 0.5 eV; those tests had no host whose gap r²SCAN closes."}, "notes": ["Charges from +3 to −1 were calculated, in a supercell of 48 atoms whose images lie 10.4 Å apart. There, at one mean-value k-point, away from Γ, VASP relaxed 17 defect structures with PBEsol, and then, with r²SCAN+rVV10, the best at each charge that the defect held. A relaxation stops, often at its first step in the second functional, once it is predicted to gain under 4 meV more in the first or 8 meV in the second, and that gain is counted. One that runs out of steps may have up to 50 meV left. The size correction (after Kumagai and Oba) uses a static permittivity of 10.0 to 13.0 by axis, from our DFT code's perturbation theory with r²SCAN. That functional gives this crystal next to no gap, so the permittivity is a rough one, from a coarse k-mesh that avoids the points of high symmetry, and with the response to a field in HSE06.", "The values leave out spin–orbit coupling.", "The remaining notes are on the crystal's structure and ground state.", "r²SCAN+rVV10 puts Cu's and Ag's filled d levels too high, so such a compound's gap is typically 0.6 to 1.1 eV too narrow, and can close."], "caution": "Some of these results are doubtful; see the notes after them.", "structure": {"cell": {"a": 4.216, "b": 12.638, "c": 6.156}, "sites": [["Ag", "4d", 0, 0.3357, 0], ["Sn", "2a", 0, 0, 0.0338], ["Se", "2b", 0, 0.5, 0.2707], ["Se", "4d", 0, 0.1679, 0.2512]], "relaxed_in": "r²SCAN+rVV10", "starting_structure": "a calculated one from the Open Quantum Materials Database"}, "values": {"host_band_gap_eV": 0.11, "stable_charges": [1, 0], "transition_levels": [{"charges": "+1/0", "above_valence_band_eV": 0.05, "below_conduction_band_eV": 0.06, "kind": "shallow donor"}]}, "ground_state": {"method": "r²SCAN+rVV10", "program": "our DFT code", "energy_above_hull_meV_per_atom": 34, "magnetic_order": "none"}, "notes_on_the_results": {"notes": ["VASP then ran HSE06 on four of the defect's structures and on the perfect cell, with the atoms held. Those are the states that were stable in r²SCAN or might become so, and the hybrid hasn't tested any other charge. The valence-band top is the perfect cell's highest level, moved by r²SCAN's step from its k-point to the true top, and the gap of 0.1 eV is HSE06's by our DFT code.", "As the Fermi level rises through the gap, the defect's charge goes from +1 to 0. (+1/0) is shallow: no deeper state of its electron was found, and a hydrogen-like model with a calculated band mass of 0.54 free-electron masses binds it by roughly 0.06 eV. No negative state was found to be stable in the gap.", "Counting from the valence-band top, the study from r²SCAN+rVV10's energies, in the same gap, has (+1/0) shallow, about 0.06 eV from the conduction-band bottom by a hydrogen-like model.", "At a charge of +1, it has 4 Se at 2.78 to 3.00 Å, where Ag had 4 Se at 2.61 to 2.66 Å, and lies 0.3 Å off the site.", "Places off the site weren't searched at a charge of +3, and so small an ion may lie lower at one. With so narrow a gap in r²SCAN the bands are far from parabolic, so the band mass is rough, and so is a shallow level's depth. Only the nearest neighbours are listed, so longer bonds may be left out.", "A shallow level's depth isn't the hybrid's own, since the model takes its mass and permittivity from the study in r²SCAN. The level (+1/0) lies so near the valence-band top that the charge +1 may not be stable.", "In r²SCAN+rVV10 the crystal's bands meet or nearly do, so its step to the valence-band top is rough.", "The remaining notes are on the crystal's structure and ground state.", "Another structure of this formula, one built by analogy in space group Cc, lies 16 meV per atom below the crystal."]}, "run_times": {"this_property": ["Our DFT code, r²SCAN single point, 2 runs (6 atoms): 8 s (72 k-points) and 24 s (540 k-points) on 4 vCPUs (AMD EPYC).", "Our DFT code, r²SCAN single point with band energies, 2 runs (6 atoms, 320 k-points): 13 s (bands at 210 k-points) and 27 s (bands at 711 k-points) on 16 vCPUs (AMD EPYC).", "Our DFT code, r²SCAN single point with band energies, 3 runs (6 atoms): from 12 s (135 k-points, bands at 4 k-points) to 23 s (320 k-points, bands at 36 k-points) on 4 vCPUs (AMD EPYC), summing to 56 s.", "Our DFT code, HSE06 single point with band energies, 3 runs (6 atoms, 135 k-points): from 2.1 min (bands at 5 k-points) to 2.4 min (bands at 7 k-points) on 16 vCPUs (AMD EPYC), summing to 6.8 min.", "Our DFT code, HSE06 single point (6 atoms, 135 k-points): 65 s on 16 vCPUs (AMD EPYC).", "Our DFT code, r²SCAN DFPT permittivity and Born charges with their ground state, stopped by an error (6 atoms, 48 k-points): 79 s on 16 vCPUs (AMD EPYC).", "Our DFT code, HSE06 DFPT permittivity and Born charges with their ground state (6 atoms, 48 k-points): 24 min on 16 vCPUs (AMD EPYC).", "Our DFT code, r²SCAN DFPT Γ-point phonons with their ground state (6 atoms, 48 k-points): 8.5 min on 4 vCPUs (AMD EPYC).", "pydefect, finite-size charge corrections, 21 runs: 2 to 3 s each on 4 vCPUs, summing to 49 s.", "Its runs, timed or not, include those on the perfect crystal, and the semilocal search for the defect's structures."]}}